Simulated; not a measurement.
{"formula": "Ba4Ga2O7", "space_group": "P2_1/c", "property": "spin–orbit splittings at the band edges", "method": {"name": "r²SCAN with spin–orbit coupling", "program": "dft", "known_error": "In our tests on 11 semiconductors with no atom heavier than tellurium, r²SCAN's split-off energies were typically 5% under the measured ones (in Carrier and Wei, arXiv:cond-mat/0403409), while its gaps are usually too narrow, and its spin splittings have had only one test against measurement (Sakano et al., arXiv:1205.3005)."}, "notes": ["The bands, and so the gap, were made self-consistent with spin–orbit coupling, with no atom moved.", "The crystal has an inversion, which with time reversal keeps every level twofold, so no band's spins are split.", "Coordinates of k are in the reciprocal axes of the conventional cell.", "The remaining notes are on the crystal's structure and ground state.", "The gap in r²SCAN is typically 20 to 30% too narrow, by our tests."], "values": {"r²SCAN_gap_without_the_coupling_eV": 4.13, "r²SCAN_gap_with_the_coupling_eV": 4.13, "valence_top_at": "near k = (0.17, 0, −0.17)", "conduction_bottom_at": "Γ", "valence_spin_splitting_meV": 0, "valence_spin_splitting_coefficient_α_eV_Å": 0, "conduction_spin_splitting_meV": 0, "conduction_spin_splitting_coefficient_α_eV_Å": 0}, "structure": {"cell": {"a": 17.72, "b": 10.683, "c": 7.293, "beta": 98.77}, "sites": [["Ba", "4e", 0.0773, 0.0841, 0.6754], ["Ba", "4e", 0.0964, 0.7144, 0.5066], ["Ba", "4e", 0.2452, 0.2142, 0.9566], ["Ba", "4e", 0.2503, 0.5452, 0.7945], ["Ba", "4e", 0.4043, 0.7365, 0.5486], ["Ba", "4e", 0.4194, 0.1044, 0.6696], ["Ga", "4e", 0.0661, 0.0737, 0.2036], ["Ga", "4e", 0.2652, 0.5599, 0.299], ["Ga", "4e", 0.4106, 0.071, 0.187], ["O", "2a", 0, 0, 0], ["O", "4e", 0.0064, 0.6559, 0.1816], ["O", "4e", 0.1001, 0.5682, 0.8381], ["O", "4e", 0.1418, 0.1848, 0.1793], ["O", "4e", 0.1827, 0.5344, 0.4186], ["O", "4e", 0.2609, 0.0613, 0.6176], ["O", "4e", 0.2842, 0.7196, 0.2319], ["O", "4e", 0.3445, 0.1773, 0.2837], ["O", "4e", 0.3524, 0.0023, 0.9682], ["O", "4e", 0.4254, 0.5638, 0.8481], ["O", "4e", 0.4946, 0.1603, 0.1497]], "relaxed_in": "r²SCAN", "starting_structure": "a measured one from the Crystallography Open Database"}, "ground_state": {"method": "r²SCAN", "program": "dft", "energy_above_hull_meV_per_atom": 0, "magnetic_order": "none"}, "notes_on_the_results": {"notes": ["Without the coupling, neither edge is a threefold level that lies clear of the other bands, so no split-off energy is given."]}, "run_times": {"this_property": ["r²SCAN+SOC single point with band energies (78 atoms, 12 k-points, with a search for the band edges over many further k-points): 3.9 min on 16 vCPUs (AMD EPYC)."]}}